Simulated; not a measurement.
{"formula": "GaN", "crystal": "GaN", "space_group": "P6_3mc", "property": "how much a point defect lowers the lattice thermal conductivity", "of": {"defect": "As on Ga's site", "site": "2b (0.3333, 0.6667, 0)", "charge": 2, "unpaired_electrons": 0, "guest's_distance_from_that_site_in_r²SCAN_Å": 0.0, "masses_amu": {"As": 74.9, "Ga": 69.7}, "1e20_per_cm3_as_percent_of_the_atoms": 0.11}, "series": ["Defects on Ga's site in GaN, at a charge of +2, as scatterers of heat", "As on Ga's site in GaN, at each charge, as a scatterer of heat", "As on Ga's site in different crystals, at a charge of +2, as a scatterer of heat"], "method": {"programs": "VASP 6.6.1 for the forces, phono3py 4.13 for three-phonon scattering and the Boltzmann equation, FourPhonon 1.3 for four-phonon scattering, and our own scripts for the sum over the three lowest branches, isotope scattering (by Tamura's formula), relaxations, force constants and T-matrix", "steps": ["The defect's spin and starting structure were taken from a separate search of ours in VASP, among several structures.", "It was relaxed in r²SCAN in supercells of 72 and 192 sites, and from r²SCAN's structure in HSE06 and in PBEsol in 72, each at that method's own lattice constants, in a uniform background charge. Since one k-point can distort a defect in the small supercell, r²SCAN relaxed it there with 3 symmetric ones, and the force that one alone then leaves was taken out of the other two methods' relaxations. Its distances and stretching constants are given for the large supercell in r²SCAN, and for the small one in the other two.", "In each of those, force constants were calculated for the guest and its first neighbours, and for any far-moved or spin-bearing atoms and their neighbours, by moves of ±0.02 Å, with symmetry used for equivalent atoms. In r²SCAN's small supercell that was done for the nearest 18 atoms, out to about the second neighbours, and every method takes the outer ones' part from there. HSE06 and PBEsol take the change from the small supercell to the large one from r²SCAN. Further out, to about 9 Å, the change in the force constants comes from the defect's strain and the pure crystal's third-order constants.", "Each phonon's rate of scattering is the T-matrix's, which holds to all orders for one defect in an endless crystal (after Mingo and others, 2010). It's averaged over the defect's orientations, multiplied by the concentration, and added to the phonon's other rates. A rate that is given for a frequency is a weighted mean over the phonons within about 12% of it, each scaled to it as the fourth power (or within about 20% and as the square, for the pure crystal's). So near a sharp resonance it can be far from the rate at that very frequency. Mass and bonds interfere, so their separate parts don't add up to the whole. A resonance here is a frequency at which one scattering channel's phase shift rises through an odd multiple of π/2, where that channel scatters as strongly as it can. It may be sharp or very broad, and is counted only if the shift goes on by at least 0.1π before it falls back. The shifts are found with the crystal's spectrum smoothed over about 0.2% of its highest frequency, so a resonance that needs a sharper feature of that spectrum, such as a flat band's edge, isn't counted. In 200 tests on coarser grids of frequencies and wavevectors, 96% gave the same result within 3%. In the others the lowest resonance moved by up to 60%, or was found on only one grid.", "The pure crystal was relaxed in each method, at 0 K and with no thermal expansion. HSE06's was relaxed in r²SCAN with the hybrid's change in the forces and stress added, as found in a supercell of 72 atoms.", "Its harmonic force constants come from moving each atom by ±0.02 Å, in r²SCAN in a supercell of 192 atoms. HSE06's and PBEsol's are those, plus the method's own difference from r²SCAN in 72 atoms. Each supercell has one k-point, away from Γ, and a cutoff of 420 eV. The dipoles' long-range part has VASP's Born charges in PBEsol, and the electronic permittivity in r²SCAN from our DFT code. It's multiplied by 1.05 in HSE06 and 0.91 in PBEsol, as fitted to their distant force constants.", "Its third- and fourth-order constants were fitted to the forces in small, randomly shaken supercells, in r²SCAN and in PBEsol. HSE06 has no fit of its own. It takes r²SCAN's, with the third order multiplied by 0.99, the ratio of the two methods' cubic forces in one shaken supercell.", "The conductivity is the lattice's alone, with three-phonon, four-phonon and natural isotope scattering, and is a mean over directions unless one is named. Relaxation times were summed over a mesh of 10,935 wavevectors, except in the three lowest branches, which our own script summed over 6,000 distinct ones that crowd towards Γ. There the three- and four-phonon rates are interpolated, with the three-phonon ones near Γ calculated on meshes two and four times as fine. For longer waves than were calculated, both are taken to fall as the square of the frequency. What the full solution of the Boltzmann equation adds to the relaxation times' result was taken from a mesh of 2,025 wavevectors, and the tunnelling between branches was added."], "known_error": "This method missed our pass mark against measurements at 300 K. For 11 impurities that give few free carriers, r²SCAN's added thermal resistivity is typically off by a factor of 1.6, either way, where the mark was 1.5. The worst three are off by 2.5 to 3, and the conductivity itself typically by 22%. Of 21 pairs of their samples that differ clearly, 15 are in the right order. A twelfth impurity gave no result. It's much worse for dopants that give free carriers. For five in Si, 3C-SiC and GaN, the measured added resistivity is typically four times r²SCAN's, and can be far more, probably because the carriers' own scattering is left out. So these values aren't those of a crystal with that many free carriers. The change in the force constants is cut off beyond the nearest atoms, in every method alike. Against r²SCAN's own forces for a frozen sound wave, on ten dopants, that put the bonds' part of the scattering off by about 10% in the middle of the acoustic band, and by a typical factor of 1.5 (2.7 at worst) at the lowest frequencies tested, either way. Against published calculations of 12 defects, r²SCAN's added resistivity is within 40% for nine. For three shallow dopants it's about two to four times smaller than theirs, which we haven't explained."}, "results": {"r²SCAN": {"mean_conductivity_at_300_K_without_free_carriers_W_per_m_K": {"pure": 236, "1e17 per cm³": 236, "1e18 per cm³": 235, "1e19 per cm³": 224, "1e20 per cm³": 173, "1e21 per cm³": 97.5}, "defects_per_cm3_that_lower_it_by": {"a tenth": 2.3e+19, "half": 5.2e+20}, "with_1e20_defects_per_cm3": {"fall_at_300_K_percent": 27, "added_thermal_resistivity_at_300_K_m_K_per_kW": 1.5, "conductivity_at_300_K_with_part_of_the_scattering_W_per_m_K": {"the change of mass alone": 234, "the change of the bonds alone": 171}, "other_conductivities_W_per_m_K": {"across c, at 300 K": {"pure": 234, "with_defects": 174}, "along c, at 300 K": {"pure": 241, "with_defects": 173}, "at 200 K": {"pure": 388, "with_defects": 281}, "at 400 K": {"pure": 169, "with_defects": 127}, "at 600 K": {"pure": 106, "with_defects": 84.7}, "with boundaries that limit free paths to 20 nm, at 300 K": {"pure": 21.3, "with_defects": 18.3}, "with boundaries that limit free paths to 100 nm, at 300 K": {"pure": 61.5, "with_defects": 46.1}, "with boundaries that limit free paths to 1000 nm, at 300 K": {"pure": 147, "with_defects": 100}}, "below_which_half_of_the_heat_is_carried_by_relaxation_times_at_300_K": {"frequency_THz": {"pure": 3.5}, "free_path_nm": {"pure": 350}}, "mean_scattering_rates_of_phonons_at_300_K_per_ns": {"1 THz": {"by_the_defects": 0.0073, "by_their_mass_alone": 0.00026, "by_their_bonds_alone": 0.0071, "in_the_pure_crystal": 1.3}, "1.5 THz": {"by_the_defects": 0.042, "by_their_mass_alone": 0.0014, "by_their_bonds_alone": 0.042, "in_the_pure_crystal": 2.2}, "2 THz": {"by_the_defects": 0.15, "by_their_mass_alone": 0.0046, "by_their_bonds_alone": 0.15, "in_the_pure_crystal": 3.9}, "3 THz": {"by_the_defects": 1.2, "by_their_mass_alone": 0.031, "by_their_bonds_alone": 1.2, "in_the_pure_crystal": 12}, "4 THz": {"by_the_defects": 7.1, "by_their_mass_alone": 0.19, "by_their_bonds_alone": 7.3, "in_the_pure_crystal": 30}, "6 THz": {"by_the_defects": 34, "by_their_mass_alone": 0.73, "by_their_bonds_alone": 36, "in_the_pure_crystal": 27}}}, "lowest_resonance": "none up to 8 THz, below which over 90% of the pure crystal's heat is carried", "the_guest's_neighbours": [{"to": "4 N", "distance_Å": 1.84, "stretching_constant_eV_per_Å2": 12.7}], "Ga's_neighbours_in_the_pure_crystal": [{"to": "4 N", "distance_Å": 1.95, "stretching_constant_eV_per_Å2": 8.2}], "principal_stiffnesses_against_moving_that_atom_alone_eV_per_Å2": {"As": [31.7, 32.8, 32.8], "Ga in the pure crystal": [18.7, 19.2, 19.2]}}, "HSE06": {"mean_conductivity_at_300_K_without_free_carriers_W_per_m_K": {"pure": 234, "1e17 per cm³": 234, "1e18 per cm³": 233, "1e19 per cm³": 223, "1e20 per cm³": 174, "1e21 per cm³": 99.6}, "defects_per_cm3_that_lower_it_by": {"a tenth": 2.3e+19, "half": 5.6e+20}, "with_1e20_defects_per_cm3": {"fall_at_300_K_percent": 26, "added_thermal_resistivity_at_300_K_m_K_per_kW": 1.5, "conductivity_at_300_K_with_part_of_the_scattering_W_per_m_K": {"the change of mass alone": 232, "the change of the bonds alone": 172}, "other_conductivities_W_per_m_K": {"across c, at 300 K": {"pure": 235, "with_defects": 175}, "along c, at 300 K": {"pure": 234, "with_defects": 171}, "at 200 K": {"pure": 390, "with_defects": 283}, "at 400 K": {"pure": 167, "with_defects": 127}, "at 600 K": {"pure": 104, "with_defects": 83.9}, "with boundaries that limit free paths to 20 nm, at 300 K": {"pure": 21.5, "with_defects": 18.3}, "with boundaries that limit free paths to 100 nm, at 300 K": {"pure": 60.9, "with_defects": 45.3}, "with boundaries that limit free paths to 1000 nm, at 300 K": {"pure": 144, "with_defects": 98.3}}, "below_which_half_of_the_heat_is_carried_by_relaxation_times_at_300_K": {"frequency_THz": {"pure": 3.4}, "free_path_nm": {"pure": 370}}, "mean_scattering_rates_of_phonons_at_300_K_per_ns": {"1 THz": {"by_the_defects": 0.0069, "by_their_mass_alone": 0.00024, "by_their_bonds_alone": 0.0067, "in_the_pure_crystal": 1.2}, "1.5 THz": {"by_the_defects": 0.041, "by_their_mass_alone": 0.0013, "by_their_bonds_alone": 0.04, "in_the_pure_crystal": 2.1}, "2 THz": {"by_the_defects": 0.15, "by_their_mass_alone": 0.0044, "by_their_bonds_alone": 0.15, "in_the_pure_crystal": 3.9}, "3 THz": {"by_the_defects": 1.1, "by_their_mass_alone": 0.029, "by_their_bonds_alone": 1.2, "in_the_pure_crystal": 12}, "4 THz": {"by_the_defects": 6.8, "by_their_mass_alone": 0.17, "by_their_bonds_alone": 7.0, "in_the_pure_crystal": 30}, "6 THz": {"by_the_defects": 37, "by_their_mass_alone": 0.74, "by_their_bonds_alone": 39, "in_the_pure_crystal": 29}}}, "lowest_resonance": "none up to 8 THz, below which over 90% of the pure crystal's heat is carried", "the_guest's_neighbours": [{"to": "4 N", "distance_Å": 1.83, "stretching_constant_eV_per_Å2": 13.4}], "Ga's_neighbours_in_the_pure_crystal": [{"to": "3 N", "distance_Å": 1.94, "stretching_constant_eV_per_Å2": 8.1}, {"to": "1 N", "distance_Å": 1.95, "stretching_constant_eV_per_Å2": 7.6}], "principal_stiffnesses_against_moving_that_atom_alone_eV_per_Å2": {"As": [33.4, 34.8, 34.8], "Ga in the pure crystal": [18.4, 19.4, 19.4]}}, "PBEsol": {"mean_conductivity_at_300_K_without_free_carriers_W_per_m_K": {"pure": 221, "1e17 per cm³": 221, "1e18 per cm³": 220, "1e19 per cm³": 211, "1e20 per cm³": 165, "1e21 per cm³": 93.1}, "defects_per_cm3_that_lower_it_by": {"a tenth": 2.5e+19, "half": 5.6e+20}, "with_1e20_defects_per_cm3": {"fall_at_300_K_percent": 25, "added_thermal_resistivity_at_300_K_m_K_per_kW": 1.5, "conductivity_at_300_K_with_part_of_the_scattering_W_per_m_K": {"the change of mass alone": 218, "the change of the bonds alone": 163}, "other_conductivities_W_per_m_K": {"across c, at 300 K": {"pure": 220, "with_defects": 165}, "along c, at 300 K": {"pure": 223, "with_defects": 164}, "at 200 K": {"pure": 367, "with_defects": 268}, "at 400 K": {"pure": 157, "with_defects": 121}, "at 600 K": {"pure": 97.0, "with_defects": 79.5}, "with boundaries that limit free paths to 20 nm, at 300 K": {"pure": 20.6, "with_defects": 17.8}, "with boundaries that limit free paths to 100 nm, at 300 K": {"pure": 58.6, "with_defects": 44.7}, "with boundaries that limit free paths to 1000 nm, at 300 K": {"pure": 138, "with_defects": 96.3}}, "below_which_half_of_the_heat_is_carried_by_relaxation_times_at_300_K": {"frequency_THz": {"pure": 3.4}, "free_path_nm": {"pure": 350}}, "mean_scattering_rates_of_phonons_at_300_K_per_ns": {"1 THz": {"by_the_defects": 0.0085, "by_their_mass_alone": 0.00028, "by_their_bonds_alone": 0.0083, "in_the_pure_crystal": 1.3}, "1.5 THz": {"by_the_defects": 0.049, "by_their_mass_alone": 0.0015, "by_their_bonds_alone": 0.049, "in_the_pure_crystal": 2.4}, "2 THz": {"by_the_defects": 0.18, "by_their_mass_alone": 0.005, "by_their_bonds_alone": 0.18, "in_the_pure_crystal": 4.1}, "3 THz": {"by_the_defects": 1.4, "by_their_mass_alone": 0.034, "by_their_bonds_alone": 1.4, "in_the_pure_crystal": 13}, "4 THz": {"by_the_defects": 9.0, "by_their_mass_alone": 0.24, "by_their_bonds_alone": 9.3, "in_the_pure_crystal": 33}, "6 THz": {"by_the_defects": 32, "by_their_mass_alone": 0.68, "by_their_bonds_alone": 34, "in_the_pure_crystal": 29}}}, "lowest_resonance": "none up to 7.8 THz, below which over 90% of the pure crystal's heat is carried", "the_guest's_neighbours": [{"to": "4 N", "distance_Å": 1.85, "stretching_constant_eV_per_Å2": 12.2}], "Ga's_neighbours_in_the_pure_crystal": [{"to": "4 N", "distance_Å": 1.95, "stretching_constant_eV_per_Å2": 7.9}], "principal_stiffnesses_against_moving_that_atom_alone_eV_per_Å2": {"As": [30.0, 31.3, 31.3], "Ga in the pure crystal": [17.7, 18.4, 18.4]}}}, "agreement": "At 300 K, 1e20 of these defects per cm³ lower the mean conductivity by 27% in r²SCAN, 26% in HSE06 and 25% in PBEsol. So the methods agree closely on the added resistivity, whose largest value is 1.03 times the smallest. Beside that of the Ga that it replaces, the guest's mean stiffness is 70% higher in r²SCAN, 80% higher in HSE06 and 70% higher in PBEsol. In every method the change of the bonds alone scatters more than that of mass. None of them has a resonance in the range that was searched.", "structure": {"host": {"cell_in_Å": {"r²SCAN": {"a": 3.189, "c": 5.193}, "HSE06": {"a": 3.184, "c": 5.18}, "PBEsol": {"a": 3.181, "c": 5.182}}, "sites_in_r²SCAN": [["Ga", "2b", 0.3333, 0.6667, 0.0], ["N", "2b", 0.3333, 0.6667, 0.3768]], "starting_structure": "a calculated one from the Materials Project"}, "the_guest's_place_in_r²SCAN_as_fractions_of_the_cell": [0.334, 0.667, 0.0], "nearby_atoms_in_r²SCAN_in_Å_from_the_guest_with_x_along_a_and_y_in_the_plane_of_a_and_b": [["As", 0.0, 0.0, 0.0], ["N", 1.5, -0.87, -0.6], ["N", 0.0, 1.73, -0.6], ["N", -1.5, -0.87, -0.6], ["N", 0.0, 0.0, 1.84], ["Ga", 1.64, -0.95, 2.6], ["Ga", 0.0, 1.89, 2.6], ["Ga", -3.22, 0.03, 0.02], ["Ga", -1.64, -0.95, 2.61], ["Ga", 1.59, -0.92, -2.65], ["Ga", -1.64, 2.78, 0.02], ["Ga", 0.0, 1.83, -2.65], ["Ga", 1.58, -2.81, 0.02], ["Ga", 3.22, 0.03, 0.02], ["Ga", 1.64, 2.78, 0.02], ["Ga", -1.59, -0.92, -2.65], ["Ga", -1.58, -2.81, 0.02], ["N", 0.0, 0.0, -3.25]]}, "notes": {"on all the methods": ["These values are for this defect alone, spread at random, with no clusters or precipitates. The higher concentrations may be far more than the crystal can dissolve.", "A charged defect comes with free carriers or with other defects that balance its charge, and their own scattering is left out, as is any heat that carriers conduct. For a shallow dopant, the free carriers can scatter more than the dopant does.", "The charge's pull on the ions is included only within the supercell. In 16 tests in r²SCAN, carrying it on to 11 Å by Coulomb's law typically raised the added resistivity by about 10% (from −4 to +21%), so it's probably a little low here, unless other charges screen that pull. The rates at the lowest frequencies typically rose by half, and at most nearly threefold, while some others fell. In 56 more tests it moved the lowest resonance by over 10% in about a tenth, and at most by a factor of two.", "Spin–orbit coupling is left out.", "In r²SCAN, the added resistivity at 1e20 per cm³ changes by 1.4% without the finest mesh of wavevectors, by relaxation times, and by 6% if the second neighbours' own force constants come from the strain alone.", "The pure crystal's own force constants and scattering rates were calculated once beforehand, in 599 core-hours, which the runs below leave out.", "VASP prints its BRMIX warning once in a charged cell's first, rough run, since that starts from neutral atoms' density. That one is harmless."]}, "run_times": ["r²SCAN relaxation in VASP, 2 runs (72 to 192 atoms): 744 to 3,409 s each on 32 vCPUs (AMD EPYC, Intel Xeon).", "r²SCAN relaxation in VASP (72 atoms): 217 s on 16 vCPUs (AMD EPYC).", "r²SCAN force constants in VASP, 2 runs (72 atoms): 1,873 to 2,288 s each on 16 vCPUs (Intel Xeon).", "the change in the force constants, and the supercell's stability, 4 runs: 2 s each on 4 vCPUs (AMD EPYC).", "r²SCAN force constants in VASP, 3 runs (192 atoms): 3,351 to 5,475 s each on 32 vCPUs (AMD EPYC, Intel Xeon).", "the T-matrix, and the Boltzmann equation in phono3py, 3 runs: 170 to 218 s each on 16 vCPUs (AMD EPYC, Intel Xeon).", "the scattering's phase shifts, for any resonances, 3 runs: 78 to 82 s each on 16 vCPUs (AMD EPYC, Intel Xeon).", "HSE06 relaxation in VASP (72 atoms): 740 s on 32 vCPUs (Intel Xeon).", "HSE06 force constants in VASP, 3 runs (72 atoms): 1,279 to 1,886 s each on 32 vCPUs (AMD EPYC).", "PBEsol relaxation in VASP (72 atoms): 214 s on 16 vCPUs (AMD EPYC).", "PBEsol force constants in VASP (72 atoms): 798 s on 16 vCPUs (Intel Xeon)."]}